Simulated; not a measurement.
{"formula": "Sc3IrCu2Al3", "space_group": "P-62m", "property": "Bader charges", "method": {"name": "r²SCAN, with Bader's analysis of the density", "program": "our DFT code", "known_error": "In our tests on over 100 crystals, our DFT code's and VASP's mean charges of an element differed by 0.01 e in the median, and by about 0.3 e at most, in perchlorates, where our DFT code's match a calculation with all the electrons."}, "notes": ["A Bader charge is not an oxidation state: in a salt it's usually smaller, and in an alloy it also counts how the atoms share the space.", "Our own script averages the atoms' charges, and gives any maximum of the density on a bond between two like atoms of a non-metal or metalloid to those atoms.", "Electrons between the atoms, as in an electride, count as an atom's unless the density has a maximum there.", "The values leave out spin–orbit coupling."], "structure": {"cell": {"a": 6.567, "c": 4.091}, "sites": [["Sc", "3f", 0.4161, 0, 0], ["Ir", "1a", 0, 0, 0], ["Cu", "2d", "1/3", "2/3", 0.5], ["Al", "3g", 0.7579, 0, 0.5]], "relaxed_in": "r²SCAN", "starting_structure": "a calculated one from the Open Quantum Materials Database"}, "values": {"mean_charges_e": {"Sc": 1.55, "Ir": -4.28, "Cu": -2.1, "Al": 1.28}, "mean_basin_volumes_Å3": {"Sc": 11.6, "Ir": 36.0, "Cu": 25.5, "Al": 10.3}}, "ground_state": {"method": "r²SCAN", "program": "our DFT code", "energy_above_hull_meV_per_atom": 56, "magnetic_order": "none"}, "run_times": {"this_property": ["Our DFT code, r²SCAN single point with Bader charges (9 atoms, 768 k-points): 37 s on 4 vCPUs (AMD EPYC)."]}}